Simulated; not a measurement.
{"formula": "K3SbS4", "space_group": "Cmc2_1", "property": "Mössbauer parameters", "of": {"nucleus": "121Sb"}, "method": {"name": "r²SCAN+rVV10", "program": "dft", "known_error": "In our tests its isomer shifts missed 16 measured ones by 0.5 mm/s on average, and its quadrupole couplings missed 83 measured ones of various elements, three of them Sb's, by 10% in the median."}, "notes": ["The parameters are for atoms at rest. Velocities are for the γ ray of 37.13 keV. The coupling is eQVzz, for the ground level's tabulated quadrupole moment Q of −543 mb (Stone, IAEA, INDC(NDS)-0833, 2021).", "The isomer shift is against InSb, from the density at the nucleus by a straight line that is fitted to the measured shifts of 16 sites. In our tests that line put InSb itself at +0.47 mm/s, and not at zero. How well it ranks similar crystals hasn't been tested.", "Spin–orbit coupling is left out, which can move the gradients at and beside Sb. In our tests it moved some heavy elements' by next to nothing, and Bi's in Bi₂Se₃ by over half.", "Where the asymmetry is near 1, the signs and Vzz's axis say little.", "The remaining notes are on the crystal's structure and ground state.", "The gap in r²SCAN+rVV10 is typically 20 to 30% too narrow, by our tests."], "structure": {"cell": {"a": 10.585, "b": 11.229, "c": 7.64}, "sites": [["K", "4a", 0, 0.2026, 0], ["K", "8b", 0.2235, 0.4698, 0.0091], ["Sb", "4a", 0, 0.2552, 0.5009], ["S", "4a", 0, 0.07, 0.356], ["S", "4a", 0, 0.4106, 0.294], ["S", "8b", 0.1808, 0.2707, 0.6776]], "relaxed_in": "r²SCAN+rVV10", "starting_structure": "a measured one from the Crystallography Open Database"}, "values": {"sites": {"Sb": {"isomer_shift_mm_per_s": 2.82, "quadrupole_coupling_mm_per_s": -0.51, "Vzz_1e21_V_per_m2": 1.16, "asymmetry": 0.9, "Vzz_axis": "at 90° to its shortest bond (to S)"}}}, "ground_state": {"method": "r²SCAN+rVV10", "program": "dft", "energy_above_hull_meV_per_atom": 0, "magnetic_order": "none"}, "notes_on_the_results": {"notes": ["By Löwdin's projections, Sb's valence shell holds 1.33 s and 2.51 p electrons, of which the p orbital along the axis of Vzz holds 0.84 electrons, and the two across it 0.84 each on average. These counts move charge from anions to cations, so they compare only between sites with like neighbours, and to about 0.03 electron. In our tests an imbalance of under 0.2 electron followed the gradient poorly. In a few test crystals an s electron was worth about −19 mm/s of shift, and a p electron +1."]}, "run_times": {"this_property": ["r²SCAN+rVV10 single point with electric field gradients (16 atoms, 96 k-points): 14 s on 16 vCPUs (AMD EPYC).", "r²SCAN+rVV10 single point (16 atoms, 96 k-points): 17 s on 16 vCPUs (AMD EPYC).", "Together these used 8.3 vCPU-minutes."]}}